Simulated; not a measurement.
{"formula": "Ni5IrPt6", "space_group": "Immm", "property": "relaxed structure and formation energy", "method": {"name": "r²SCAN", "program": "dft", "known_error": "On magnetic metals in our tests, it missed measured formation enthalpies by 0.08 eV per atom and volumes by 2% on average. Its competing phases and elements may have used any of our builds. Put on one zero, their energies agreed within 0.13 meV per atom in nine of ten, but about one magnetic run in fifty ended in another state."}, "notes": ["A learned potential took the relaxation's first steps, and DFT finished it. No distortion of lower symmetry was looked for, except any that an order of spins or orbitals brings, so the crystal may be unstable against one.", "The values with spin–orbit coupling rest on a further run, with no atom moved and the spins started along c. All the others leave it out.", "The hull is built from a list of measured and predicted phases of these elements, in the same method. Most of those were relaxed by a learned potential and then loosely by DFT, which in a few left the potential's cell as it was.", "In our tests the cohesive energies of 22 transition metals missed by 0.4 eV per atom on average, and a compound carries its elements' errors in proportion.", "The states at the Fermi level are averaged over about 0.1 eV.", "A label such as Ni1 counts that element's sites, in the structure's order.", "The formation energy is relative to ferromagnetic fcc Ni, fcc Ir and fcc Pt.", "Our list of phases has no other structure of this formula, so none was compared.", "r²SCAN can give a metal moments that are too large, or that the real one lacks, and can choose the wrong order."], "values": {"formation_energy_eV_per_atom": -0.084, "energy_above_hull_meV_per_atom": 35, "cohesive_energy_eV_per_atom": 5.46, "band_gap_eV": 0.0, "states_at_fermi_level_per_eV_per_atom": 0.94, "unenhanced_sommerfeld_coefficient_mJ_per_K2_per_mol_of_atoms": 2.21, "density_g_per_cm3": 17.08, "volume_Å3_per_atom": 13.42, "magnetic_order": "ferromagnetic", "kind_of_order_is_decided_in_this_method": true, "net_moment_μB_per_formula_unit": 7.16, "formation_energy_with_spin_orbit_eV_per_atom": -0.079, "band_gap_with_spin_orbit_eV": 0.0, "states_at_fermi_level_with_spin_orbit_per_eV_per_atom": 0.99, "dimensions_of_bonding": 3, "is_polar": false, "nearest_neighbours_Å": {"Ni–Pt": 2.59, "Ni–Ir": 2.67}, "neighbours": {"Ni1": "8 Pt (4 at 2.59 and 4 at 2.63 Å) and 4 Ni at 2.74 Å [cuboctahedron]", "Ni2": "8 Pt (2 at 2.65, 2 at 2.67 and 4 at 2.68 Å), 2 Ir at 2.67 Å and 2 Ni at 2.72 Å [cuboctahedron]", "Ni3": "8 Pt (4 at 2.61, 2 at 2.62 and 2 at 2.64 Å) and 4 Ni (2 at 2.72 and 2 at 2.74 Å) [cuboctahedron]", "Ir": "4 Ni at 2.67 Å and 8 Pt (4 at 2.70 and 4 at 2.71 Å) [cuboctahedron]", "Pt1": "6 Ni (2 at 2.59, 2 at 2.62 and 2 at 2.67 Å), 2 Ir at 2.71 Å and 4 Pt at 2.72 Å [cuboctahedron]", "Pt2": "7 Ni at 2.61 to 2.68 Å, 4 Pt (2 at 2.69 and 2 at 2.72 Å) and 1 Ir at 2.70 Å [cuboctahedron]"}, "shortest_distances_of_other_pairs_Å": {"Ir–Ir": 3.83}, "lowest_mixture_of_other_formulas": [{"formula": "NiPt", "space_group": "P4/mmm", "share_of_atoms": 0.667, "formation_energy_eV_per_atom": -0.132, "structure_is_from": "the Materials Project"}, {"formula": "NiPt2", "space_group": "I4/mmm", "share_of_atoms": 0.25, "formation_energy_eV_per_atom": -0.125, "structure_is_from": "Alexandria"}, {"formula": "Ir", "share_of_atoms": 0.083}], "energy_above_that_mixture_meV_per_atom": 35}, "structure": {"cell": {"a": 3.827, "b": 7.32, "c": 11.497}, "sites": [["Ni", "2a", 0, 0, 0], ["Ni", "4i", 0, 0, 0.3386], ["Ni", "4j", 0.5, 0, 0.1703], ["Ir", "2d", 0.5, 0, 0.5], ["Pt", "4h", 0, 0.2614, 0.5], ["Pt", "8l", 0, 0.2433, 0.1681]], "relaxed_in": "r²SCAN", "before_relaxation": {"source": "a calculated one from the Alexandria database", "space_group": "Immm", "cell": {"a": 3.848, "b": 7.426, "c": 11.539}, "sites": [["Ni", "2a", 0, 0, 0], ["Ni", "4i", 0, 0, 0.3363], ["Ni", "4j", 0.5, 0, 0.1693], ["Ir", "2d", 0.5, 0, 0.5], ["Pt", "4h", 0, 0.2586, 0.5], ["Pt", "8l", 0, 0.2452, 0.1679]]}}, "run_times": {"relaxation_and_ground_state": ["The learned potential PET-OMat, first guess at the structure, which DFT may not use (12 atoms): 9 s on 4 vCPUs (Intel Xeon).", "r²SCAN single point, 2 runs (12 atoms): 20 s (300 k-points, light settings) and 22 s (72 k-points, spin-polarised) on 4 vCPUs (Intel Xeon).", "r²SCAN single point, 47 runs (spin-polarised): from 8 s (12 atoms, 300 k-points, light settings) to 1.9 min (24 atoms, 180 k-points, light settings) on 16 vCPUs (Intel Xeon), summing to 27 min.", "r²SCAN relaxation, 4 runs (12 atoms, spin-polarised): from 20 s to 33 s (both of those: 288 k-points, 5 steps) on 16 vCPUs (Intel Xeon), summing to 1.7 min.", "r²SCAN single point with band energies (12 atoms, 540 k-points, bands at 233 k-points, spin-polarised): 64 s on 16 vCPUs (Intel Xeon).", "r²SCAN single point with density of states (12 atoms, 135 k-points, 1,080-point k-mesh for the density of states, spin-polarised): 33 s on 16 vCPUs (Intel Xeon).", "r²SCAN+SOC single point with density of states (12 atoms, 135 k-points, 1,080-point k-mesh for the density of states): 2.1 min on 16 vCPUs (Intel Xeon).", "Together these used 8.6 vCPU-hours."]}}